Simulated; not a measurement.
{"formula": "K2B2S5", "space_group": "Pnma", "property": "relaxed structure and formation energy", "method": {"name": "r²SCAN+rVV10", "program": "dft"}, "notes": ["A learned potential took the relaxation's first steps, and DFT finished it. No distortion of lower symmetry was looked for, except any that an order of spins or orbitals brings, so the crystal may be unstable against one.", "The hull is built from a list of measured and predicted phases of these elements, in the same method. Most of those were relaxed by a learned potential and then loosely by DFT, which in a few left the potential's cell as it was.", "A label such as B1 counts that element's sites, in the structure's order.", "The formation energy is relative to bcc K, α-rhombohedral B and orthorhombic S₈.", "The gap in r²SCAN+rVV10 is typically 20 to 30% too narrow, by our tests."], "values": {"formation_energy_eV_per_atom": -0.908, "energy_above_hull_meV_per_atom": 9, "cohesive_energy_eV_per_atom": 4.22, "band_gap_eV": 3.03, "gap_is_direct": true, "least_direct_gap_eV": 3.03, "density_g_per_cm3": 1.96, "volume_Å3_per_atom": 24.44, "magnetic_order": "none", "dimensions_of_bonding": 3, "is_polar": false, "nearest_neighbours_Å": {"B–S": 1.76, "K–S": 3.13}, "neighbours": {"K": "8 S at 3.13 to 3.58 Å", "B1 and B2": "3 S at 1.76 to 1.84 Å", "S1": "2 B at 1.84 Å (103° apart) and 4 K (2 at 3.53 and 2 at 3.57 Å)", "S2 and S5": "1 B at 1.76 Å and 4 K at 3.13 to 3.20 Å", "S3 and S4": "1 B at 1.82 Å, 1 S at 2.09 Å (B–S–S 102 to 103°) and 2 K at 3.48 to 3.58 Å"}, "shortest_distances_of_other_pairs_Å": {"K–B": 3.62, "K–K": 3.92}, "lowest_mixture_of_other_formulas": [{"formula": "KBS2", "space_group": "R-3c", "share_of_atoms": 0.593, "formation_energy_eV_per_atom": -1.015, "structure_is_from": "the Materials Project"}, {"formula": "K2B2S7", "space_group": "C2/c", "share_of_atoms": 0.407, "formation_energy_eV_per_atom": -0.776, "structure_is_from": "the Materials Project"}], "energy_above_that_mixture_meV_per_atom": 9}, "structure": {"cell": {"a": 12.921, "b": 8.085, "c": 8.423}, "sites": [["K", "8d", 0.1701, 0.0073, 0.0559], ["B", "4c", 0.0001, 0.25, 0.3092], ["B", "4c", 0.1035, 0.25, 0.6131], ["S", "4c", 0.1301, 0.25, 0.3983], ["S", "4c", 0.2011, 0.25, 0.759], ["S", "4c", 0.3927, 0.25, 0.0506], ["S", "4c", 0.4675, 0.25, 0.8301], ["S", "4c", 0.4777, 0.25, 0.3965]], "relaxed_in": "r²SCAN+rVV10", "before_relaxation": {"source": "a guess, made by putting other elements into another crystal's structure, and relaxing or resizing it with learned potentials", "space_group": "Pnma", "cell": {"a": 12.929, "b": 8.467, "c": 8.457}, "sites": [["K", "8d", 0.1714, 0.0078, 0.0398], ["B", "4c", 0.0051, 0.25, 0.3023], ["B", "4c", 0.1092, 0.25, 0.6042], ["S", "4c", 0.135, 0.25, 0.3904], ["S", "4c", 0.2084, 0.25, 0.7477], ["S", "4c", 0.3981, 0.25, 0.0576], ["S", "4c", 0.4739, 0.25, 0.8383], ["S", "4c", 0.4836, 0.25, 0.4033]]}}, "notes_on_the_results": {"notes": ["Through its 3 S, each B shares a corner with 1 B (B–S–B 103°). That count leaves out K.", "An estimate puts this formula's other structure higher. It rests on a stored DFT result in the DFT code's r²SCAN, shifted by a fit to the scale of the DFT code's r²SCAN+rVV10. Only the shift depends on a structure that a learned potential relaxed. The nearest is in space group Cmcm, and is estimated to lie about 10 meV per atom higher.", "The relaxed crystal is itself among the listed phases, one built by analogy with a form of Na₂B₂S₅.", "No moments survive from a start with parallel spins.", "The band gap is direct, at the zone-boundary point k = (0, 0, 0.5). Here k is in the reciprocal axes of the conventional cell."], "on_the_method": {"known_error": "On compounds with a large volume per atom in our tests, it missed measured formation enthalpies by 0.06 eV per atom and volumes by 1.7% on average. Its competing phases and elements may have used any of our builds. Put on one zero, their energies agreed within 0.13 meV per atom in nine of ten, but about one magnetic run in fifty ended in another state."}}, "run_times": {"relaxation_and_ground_state": ["The learned potential PET-MAD, first guess at the structure, which DFT may not use (36 atoms): 11 s on 4 vCPUs (AMD EPYC).", "r²SCAN+rVV10 single point, 2 runs (36 atoms): 21 s (48 k-points) and 31 s (18 k-points, spin-polarised) on 16 vCPUs (Intel Xeon).", "r²SCAN+rVV10 relaxation (36 atoms, 18 k-points, 7 steps): 25 s on 16 vCPUs (Intel Xeon).", "r²SCAN+rVV10 single point with band energies, 6 runs (36 atoms, 18 k-points): from 13 s (bands at 6 k-points) to 24 s (bands at 22 k-points) on 16 vCPUs (Intel Xeon), summing to 1.9 min.", "Together these used 51 vCPU-minutes."]}}